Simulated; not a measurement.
{"formula": "La6Sb3As2Te", "space_group": "C2/m", "property": "electric field gradients and quadrupole couplings", "method": {"name": "r²SCAN+rVV10", "program": "dft", "known_error": "In our tests on 74 crystals, 83 quadrupole couplings of various elements lay typically 10% from the measured ones, and within 25% four times in five, though small ones can be far off."}, "notes": ["The gradients are for atoms at rest. Vzz is the tensor's principal value of largest size. A coupling is the size of eQVzz/h, for the isotope's tabulated quadrupole moment Q (Stone, IAEA, INDC(NDS)-0833, 2021). A site's number counts its element's sites in the structure's order.", "Spin–orbit coupling is left out, which can move the gradients at and beside Sb and Te. In our tests it moved some heavy elements' by next to nothing, and Bi's in Bi₂Se₃ by over half."], "caution": "Some of these results are doubtful; see the notes after them.", "structure": {"cell": {"a": 19.703, "b": 4.519, "c": 9.068, "beta": 103.15}, "sites": [["La", "4i", 0.1705, 0, 0.0756], ["La", "4i", 0.1704, 0, 0.5967], ["La", "4i", 0.4944, 0, 0.2413], ["Sb", "2a", 0, 0, 0], ["Sb", "4i", 0.3367, 0, 0.6668], ["As", "4i", 0.3326, 0, 0.1662], ["Te", "2c", 0, 0, 0.5]], "relaxed_in": "r²SCAN+rVV10", "starting_structure": "a calculated one from the Alexandria database"}, "values": {"sites": {"La1": {"Vzz_1e21_V_per_m2": 0.52, "asymmetry": 0.49, "isotope": "139La", "quadrupole_coupling_size_MHz": 2.58, "highest_NQR_line_MHz": 0.54}, "La2": {"Vzz_1e21_V_per_m2": 2.7, "asymmetry": 0.07, "isotope": "139La", "quadrupole_coupling_size_MHz": 13.4, "highest_NQR_line_MHz": 2.88}, "La3": {"Vzz_1e21_V_per_m2": -2.84, "asymmetry": 0.13, "isotope": "139La", "quadrupole_coupling_size_MHz": 14.2, "highest_NQR_line_MHz": 3.03}, "Sb1": {"Vzz_1e21_V_per_m2": 2.68, "asymmetry": 0.7, "isotope": "121Sb", "quadrupole_coupling_size_MHz": 35.2, "highest_NQR_line_MHz": 9.78}, "Sb2": {"Vzz_1e21_V_per_m2": -1.68, "asymmetry": 0.33, "isotope": "121Sb", "quadrupole_coupling_size_MHz": 22.1, "highest_NQR_line_MHz": 6.48}, "As": {"Vzz_1e21_V_per_m2": -0.78, "asymmetry": 0.08, "Vzz_axis": "at 41° to its shortest bond (to La)", "isotope": "75As", "quadrupole_coupling_size_MHz": 5.88, "highest_NQR_line_MHz": 2.94}, "Te": {"Vzz_1e21_V_per_m2": -1.98, "asymmetry": 0.13}}}, "ground_state": {"method": "r²SCAN+rVV10", "program": "dft", "energy_above_hull_meV_per_atom": 20, "magnetic_order": "none"}, "notes_on_the_results": {"notes": ["At As, a coarser mesh of k-points changes the gradient by 6%.", "By Löwdin's projections, As's p orbital along the axis of Vzz holds 1.33 electrons, and the two across it 1.33 each on average. These counts move charge from anions to cations, so they compare only between sites with like neighbours, and to about 0.03 electron. In our tests an imbalance of under 0.2 electron followed the gradient poorly.", "At La1, La2, La3, Sb1, Sb2 and Te, a coarser mesh of k-points may change the gradient by up to a quarter, or by 0.04 × 10²¹ V/m² where it is small."]}, "run_times": {"this_property": ["r²SCAN+rVV10 single point with electric field gradients, 2 runs (12 atoms): 27 s (270 k-points) and 53 s (576 k-points) on 16 vCPUs (AMD EPYC).", "r²SCAN+rVV10 single point (12 atoms, 270 k-points): 36 s on 16 vCPUs (AMD EPYC).", "Together these used 31 vCPU-minutes."]}}